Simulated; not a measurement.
{"formula": "ZrFe2Al5", "space_group": "Cmme", "property": "orbital make-up of the electronic states", "method": {"name": "r²SCAN, with Löwdin's projections of the states", "program": "our DFT code", "known_error": "In our tests on 61 crystals, our DFT code and VASP agreed within 0.05 eV on a centre and 1 point on a share nine times in ten, but another choice of orbitals often changes a share by 10 to 60% of itself, and typically moves a centre by 0.1 eV, or by 0.3 for an early metal's d and 0.7 for a metal's p."}, "notes": ["Our DFT code projects the states on free atoms' orbitals, made orthogonal by Löwdin's method, and our own script averages over energy, so counts and shares are approximate.", "A shell's centre is the mean energy of the middle 80% of its filled states, over all its element's atoms, and its marks are the means around their 10% and 90% points. Its count includes its share of the bonds, so a formally empty shell has one too.", "Energies are from the Fermi level, and states are counted down to −12 eV, or −17 for Zr 4d and Al 3p. A shell may have gaps between its marks, so its centre is a mean and needn't be a level. Weight in a distant band can pull a mark far out, and the centre too.", "Densities of states are of both spins, and are converged to about 5%, except beside narrow peaks and in dips. Those at the Fermi level are averaged over about 0.1 eV, so beside a steep edge they take in its tail.", "The rest of the states lies in shells that aren't named, such as most elements' outer s, or in no orbital, as between the atoms. Most metals' empty p shells aren't projected on, so their neighbours' counts and shares take in part of that weight.", "The remaining notes are on the crystal's structure and ground state.", "r²SCAN puts the magnetic metals Cr, Fe and Co too low in energy beside many of their compounds, so one that has been made can seem unstable, most of all where that element is among its competing phases.", "r²SCAN can give a metal moments that are too large, or that the real one lacks, and can choose the wrong order."], "caution": "The crystal's structure or ground state is in some doubt; see the notes after the results.", "values": {"filled_shells": {"Zr 4d": {"electrons_per_atom": 3.5, "centre_eV": -2.36, "lower_mark_eV": -5.6, "upper_mark_eV": -0.6}, "Fe 3d": {"electrons_per_atom": 6.9, "centre_eV": -2.65, "lower_mark_eV": -4.5, "upper_mark_eV": -0.7}, "Al 3p": {"electrons_per_atom": 2.2, "centre_eV": -3.86, "lower_mark_eV": -7.8, "upper_mark_eV": -1.2}}, "states_at_the_fermi_level_per_eV_per_atom": 0.5, "mean_states_per_eV_per_atom_in_ranges_from_the_fermi_level": {"−1.5 to 0 eV": 0.51, "−0.3 to 0 eV": 0.47, "0 to 0.3 eV": 0.44, "0 to 1.5 eV": 0.51}, "shares_at_the_fermi_level_percent": {"Fe 3d": 54, "Zr 4d": 18, "Al 3p": 18, "the rest": 9}, "states_at_the_fermi_level_per_eV_per_atom_of_its_element": {"Zr 4d": 0.73, "Fe 3d": 1.07, "Al 3p": 0.14}}, "structure": {"cell": {"a": 5.579, "b": 15.22, "c": 5.618}, "sites": [["Zr", "4g", 0, 0.25, 0.2453], ["Fe", "8m", 0, 0.0073, 0.2707], ["Al", "4g", 0, 0.25, 0.7487], ["Al", "8j", 0.25, 0.1031, 0], ["Al", "8k", 0.25, 0.1125, 0.5]], "relaxed_in": "r²SCAN", "starting_structure": "a calculated one from the Alexandria database"}, "ground_state": {"method": "r²SCAN", "program": "our DFT code", "energy_above_hull_meV_per_atom": 67, "magnetic_order": "antiferromagnetic", "kind_of_order_is_decided_in_this_method": false}, "notes_on_the_results": {"notes": ["Within 1.5 eV of the Fermi level the density of states, per eV and atom and averaged over about 0.1 eV, is highest (0.74) at −1.45 eV. Within 1.5 eV of the Fermi level it is lowest (0.36) at +1.05 eV.", "The remaining notes are on the crystal's structure and ground state.", "The crystal's relaxation began in space group I4/mmm with 8 atoms in the primitive cell, and didn't keep that symmetry.", "The magnetic order is undecided, since the lowest states are too close to rank with confidence.", "Against the structure on which the magnetic orders were first compared, the lowest one's relaxation shifts atoms by up to 0.12 Å."]}, "run_times": {"this_property": ["Our DFT code, r²SCAN single point with density of states (32 atoms, 196 k-points, 1,014-point k-mesh for the density of states, spin-polarised): 3.4 min on 16 vCPUs (AMD EPYC)."]}}